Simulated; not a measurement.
{"formula": "Rh2Pd13", "space_group": "P-1", "property": "relaxed structure and formation energy", "method": {"name": "r²SCAN", "program": "dft", "known_error": "On alloys and other crystals with few anions or none in our tests, it missed measured formation enthalpies by 0.05 eV per atom and volumes by 1.5% on average. Its competing phases and elements may have used any of our builds. Put on one zero, their energies agreed within 0.13 meV per atom in nine of ten, but about one magnetic run in fifty ended in another state."}, "notes": ["A learned potential took the relaxation's first steps, and DFT finished it. No distortion of lower symmetry was looked for, except any that an order of spins or orbitals brings, so the crystal may be unstable against one.", "The hull is built from a list of measured and predicted phases of these elements, in the same method. Most of those were relaxed by a learned potential and then loosely by DFT, which in a few left the potential's cell as it was.", "In our tests the cohesive energies of 22 transition metals missed by 0.4 eV per atom on average, and a compound carries its elements' errors in proportion.", "The states at the Fermi level are averaged over about 0.1 eV.", "A label such as Pd1 counts that element's sites, in the structure's order.", "The formation energy is relative to fcc Rh and fcc Pd (ferromagnetic in r²SCAN, unlike the real metal; the moments lower that metal by about 10 meV per Pd atom).", "Our list of phases has no other structure of this formula, so none was compared.", "The calculation leaves out spin–orbit coupling, which is strong on Rh, and can change or remove the moments, and with them the order and any gap.", "r²SCAN can give a metal moments that are too large, or that the real one lacks, and can choose the wrong order."], "structure": {"cell": {"a": 4.78, "b": 6.172, "c": 8.279, "alpha": 102.96, "beta": 106.63, "gamma": 97.37}, "sites": [["Rh", "2i", 0.4009, 0.8057, 0.5324], ["Pd", "1a", 0, 0, 0], ["Pd", "2i", 0.0043, 0.0029, 0.3353], ["Pd", "2i", 0.1972, 0.3998, 0.5984], ["Pd", "2i", 0.2001, 0.4007, 0.9336], ["Pd", "2i", 0.2079, 0.4032, 0.2701], ["Pd", "2i", 0.397, 0.8005, 0.8637], ["Pd", "2i", 0.4024, 0.8011, 0.2028]], "relaxed_in": "r²SCAN", "before_relaxation": {"source": "a calculated one from the Alexandria database", "space_group": "P-1", "cell": {"a": 4.822, "b": 6.211, "c": 8.356, "alpha": 102.89, "beta": 106.63, "gamma": 97.31}, "sites": [["Rh", "2i", 0.401, 0.8052, 0.5327], ["Pd", "1a", 0, 0, 0], ["Pd", "2i", 0.0043, 0.0018, 0.3353], ["Pd", "2i", 0.1978, 0.4005, 0.5985], ["Pd", "2i", 0.1998, 0.401, 0.9338], ["Pd", "2i", 0.2073, 0.4029, 0.2701], ["Pd", "2i", 0.3971, 0.8004, 0.8642], ["Pd", "2i", 0.403, 0.8018, 0.2026]]}}, "values": {"formation_energy_eV_per_atom": 0.022, "energy_above_hull_meV_per_atom": 22, "cohesive_energy_eV_per_atom": 4.26, "band_gap_eV": 0.0, "states_at_fermi_level_per_eV_per_atom": 0.98, "unenhanced_sommerfeld_coefficient_mJ_per_K2_per_mol_of_atoms": 2.3, "density_g_per_cm3": 11.83, "volume_Å3_per_atom": 14.88, "magnetic_order": "ferromagnetic", "kind_of_order_is_decided_in_this_method": true, "net_moment_μB_per_formula_unit": 8.49, "dimensions_of_bonding": 3, "is_polar": false, "nearest_neighbours_Å": {"Rh–Rh": 2.69, "Pd–Pd": 2.73, "Rh–Pd": 2.73}, "neighbours": {"Rh": "1 Rh at 2.69 Å and 11 Pd at 2.73 to 2.80 Å [cuboctahedron]", "Pd1 and Pd4": "12 Pd at 2.75 to 2.79 Å [cuboctahedron]", "Pd2": "3 Rh (2 at 2.73 and 1 at 2.75 Å) and 9 Pd at 2.73 to 2.79 Å [cuboctahedron]", "Pd3": "9 Pd at 2.73 to 2.78 Å and 3 Rh (1 at 2.76, 1 at 2.77 and 1 at 2.80 Å) [cuboctahedron]", "Pd5": "10 Pd at 2.74 to 2.79 Å and 2 Rh at 2.75 and 2.76 Å [cuboctahedron]", "Pd6": "11 Pd at 2.75 to 2.80 Å and 1 Rh at 2.75 Å [cuboctahedron]", "Pd7": "2 Rh at 2.73 Å and 10 Pd at 2.74 to 2.80 Å [cuboctahedron]"}, "lowest_mixture_of_other_formulas": [{"formula": "Pd", "share_of_atoms": 0.867}, {"formula": "Rh", "share_of_atoms": 0.133}], "energy_above_that_mixture_meV_per_atom": 22}, "notes_on_the_results": {"notes": ["The relaxed crystal is itself among the listed phases, one from Alexandria."]}, "run_times": {"relaxation_and_ground_state": ["The learned potential PET-MAD, first guess at the structure, which DFT may not use (15 atoms): 14 s on 4 vCPUs (Intel Xeon).", "r²SCAN single point, 25 runs: from 12 s (15 atoms, 60 k-points, spin-polarised) to 3.6 min (30 atoms, 120 k-points, spin-polarised, light settings) on 16 vCPUs, summing to 36 min.", "r²SCAN relaxation, 2 runs (spin-polarised): 63 s (15 atoms, 192 k-points, 5 steps) and 2.1 min (30 atoms, 96 k-points, 4 steps) on 16 vCPUs (Intel Xeon).", "r²SCAN single point, 2 runs (30 atoms, 120 k-points, spin-polarised, light settings): 2.0 to 3.1 min each on 16 vCPUs (Intel Xeon).", "r²SCAN single point with band energies, 2 runs (15 atoms, 432 k-points, bands at 269 k-points, spin-polarised): 2.0 to 2.5 min each on 16 vCPUs (Intel Xeon).", "Together these used 13 vCPU-hours."]}}